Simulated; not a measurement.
{"formula": "Ni4IrPd3", "space_group": "I4/mmm", "property": "optical response and colour of a metal", "method": {"name": "r²SCAN", "program": "dft", "known_error": "In our tests on 21 metals, its reflectance near 633 nm missed the measured one by 4 percentage points in the median, but by 19 to 28 in copper, TiN and AuAl₂, and in an earlier test by 38 in VN."}, "notes": ["The spectrum is that of independent particles, without local fields or spin–orbit coupling. The free electrons' damping isn't calculated, but taken as 0.1 eV. The transitions between bands are smeared by 0.1 eV, and their lifetimes, which would smooth peaks and dips, are left out.", "A reflectance is a flat surface's at normal incidence, and the colour is that of its mirror reflection in daylight. They and ε are means over polarisations. The film is free-standing and has that mean ε, and the sunlight is AM1.5G. The sphere is far smaller than the wavelength, and a value for a range is a mean over photon energy.", "These are the figures of the magnetic order that is given, and can change much with that order. The plasma energy and colour can be far off if the moments are false.", "The lowest plasmon is taken as the first energy at which ε₁ rises through zero with an ε₂ under 2, or under 5 if that zero is sharp.", "The remaining notes are on the crystal's structure and ground state.", "The magnetic orders were compared without spin–orbit coupling, which is strong on Ir, and can change which is lowest.", "r²SCAN can give a metal moments that are too large, or that the real one lacks, and can choose the wrong order."], "structure": {"cell": {"a": 3.824, "c": 14.068}, "sites": [["Ni", "8g", 0, 0.5, 0.1223], ["Ir", "2a", 0, 0, 0], ["Pd", "2b", 0, 0, 0.5], ["Pd", "4e", 0, 0, 0.2521]], "relaxed_in": "r²SCAN", "starting_structure": "a calculated one from the Alexandria database"}, "values": {"unscreened_plasma_energy_of_free_electrons_eV": 5.39, "least_unscreened_plasma_energy_over_polarisations_eV": 4.96, "polarisation_of_plasmon_and_onset": "across c", "lowest_plasmon_eV": null, "interband_onset_eV": null, "reflectance_percent": {"450 nm": 65, "550 nm": 70, "633 nm": 73, "650 nm": 73}, "permittivity_at_633_nm": {"ε1": -18, "ε2": 22}, "interband_ε2": {"0.5 eV": 137, "0.75 eV": 70, "1 eV": 49, "1.25 eV": 41, "1.5 eV": 33, "2 eV": 21, "3 eV": 12, "5 eV": 5.0}, "plasmonic_quality_−ε1/ε2_at_633_nm": 0.79, "colour_CIELAB": {"L*": 87, "a*": 1, "b*": 4, "C*": 4}, "sunlight_absorbed_by_an_opaque_piece_percent": 26, "daylight_through_a_10_nm_film_percent": 20, "width_of_hyperbolic_range_eV": 0.0, "absorption_of_a_small_sphere_in_water_um2_per_um3": {"400 to 700 nm": 14, "700 to 1350 nm": 2.9}, "mean_interband_ε2_from_800_to_2500_nm": 59}, "ground_state": {"method": "r²SCAN", "program": "dft", "energy_above_hull_meV_per_atom": 72, "magnetic_order": "ferromagnetic"}, "notes_on_the_results": {"notes": ["The free electrons' plasma energy is 5.39 eV (5.6 across c and 5.0 along c). The plasmon is given for light polarised across c, where the crystal conducts best. That polarisation's ε₁ first rises through zero at 8.19 eV, but with an ε₂ of 2.5 that is too damped to count as a plasmon. With such a loss a zero counts only if its width is under a fifth of its energy, and this one's width is more than that energy. That polarisation has no plasmon up to 24 eV.", "For light polarised across c, the ε₂ of the transitions between bands is already over 1 at 0.3 eV, the lowest energy that is looked at, so no onset is given.", "The absorption of a small sphere of it in water has no strong, clear peak between 0.5 and 5 eV, but rises to 105 μm² per μm³ by 5 eV. The sphere's plasmon needs ε₁ near −3.5 and a small ε₂.", "From 7.72 eV to 8 eV, the highest that is looked at, ε₁ is negative for one polarisation and positive for another. But to count as hyperbolic it has to be larger in size than ε₂ in both, and no such range is 0.05 eV wide. Within that stretch it comes nearest at 7.91 eV, where ε is −0.23 + 2.5i across c and 0.24 + 2.6i along c."]}, "run_times": {"this_property": ["r²SCAN single point with independent-particle optics (8 atoms, 972 k-points, 486-point k-mesh for the optics, 148 bands, k·p interpolation between the k-points, spin-polarised): 3.0 min on 4 vCPUs (AMD EPYC)."]}}